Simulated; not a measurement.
{"material": "amorphous Cu₃₁Zr₂₇Zn₂₆Si₁₆", "nominal_atomic_percent": {"Cu": 31.0, "Si": 16.0, "Zn": 26.0, "Zr": 27.0}, "how_its_cells_were_made": "The learned potential PET-MAD-S 1.6 cooled 6 melts of about 100 atoms (starting temperature 1900 to 2200 K) at 21 to 24 K/ps, with its pressure corrected to DFT's, to 45% of their starting temperature, and then to 300 K in a few ps. VASP, in r²SCAN at one k-point, without spin, then relaxed each glass's atoms and volume at 0 K. So fast a quench leaves more disorder than a real glass has, and the composition may really crystallise or unmix.", "cell": "Number 1 of 6. One cell's values scatter about the glass's.", "atoms_in_the_cell": {"Cu": 30, "Si": 16, "Zn": 25, "Zr": 26}, "structure": {"method": "A learned potential's quench, relaxed in r²SCAN by VASP.", "cubic_cell_side_angstrom": 11.5, "positions_angstrom": {"Cu": [[10.61, 4.77, 11.39], [1.8, 10.15, 10.26], [9.36, 6.99, 9.91], [3.43, 9.65, 8.46], [11.0, 8.26, 6.02], [1.63, 8.0, 8.99], [4.2, 10.47, 3.21], [1.67, 11.08, 3.42], [6.43, 0.3, 1.13], [3.48, 3.4, 1.1], [4.13, 1.0, 1.59], [9.78, 9.34, 1.45], [5.82, 9.88, 5.03], [1.31, 8.79, 4.56], [3.66, 2.21, 6.16], [9.76, 6.92, 0.77], [9.53, 9.91, 7.18], [4.55, 4.77, 10.76], [2.24, 5.53, 0.54], [6.96, 1.26, 10.37], [6.43, 6.19, 0.64], [10.27, 1.07, 6.07], [6.48, 5.26, 2.85], [11.18, 3.43, 6.3], [1.58, 3.86, 2.83], [6.1, 5.12, 5.23], [1.77, 1.81, 1.71], [11.49, 1.85, 8.16], [7.63, 10.79, 9.08], [8.72, 4.74, 9.14]], "Si": [[11.02, 2.87, 1.46], [10.8, 4.0, 8.54], [8.25, 5.06, 11.33], [7.99, 7.34, 2.13], [5.21, 9.76, 1.26], [8.58, 8.73, 5.41], [4.41, 5.51, 1.56], [0.34, 0.47, 9.92], [0.51, 9.33, 2.35], [5.64, 8.75, 9.09], [3.68, 8.53, 4.59], [9.64, 0.35, 8.37], [10.84, 7.89, 8.27], [7.04, 4.94, 7.28], [7.0, 3.15, 3.68], [2.51, 0.79, 11.23]], "Zn": [[0.16, 5.96, 9.61], [8.57, 11.29, 0.24], [3.75, 6.12, 5.64], [8.08, 8.36, 8.38], [6.56, 3.5, 9.67], [7.85, 6.61, 4.41], [1.72, 6.15, 4.09], [2.47, 8.4, 6.64], [0.23, 5.6, 1.89], [0.03, 1.72, 3.74], [1.98, 3.81, 5.32], [2.57, 5.58, 9.58], [2.55, 7.62, 2.21], [5.6, 10.55, 7.53], [11.05, 4.89, 4.44], [4.4, 2.31, 10.41], [2.96, 1.5, 3.86], [9.1, 3.08, 5.01], [5.57, 1.45, 8.07], [3.91, 7.06, 8.21], [1.26, 1.17, 5.96], [1.84, 3.53, 7.88], [5.86, 0.92, 3.58], [6.11, 2.61, 5.91], [2.68, 10.06, 1.06]], "Zr": [[9.37, 5.96, 6.71], [9.56, 2.29, 10.67], [7.28, 8.78, 11.36], [1.01, 6.04, 6.88], [9.05, 4.57, 2.38], [1.2, 3.1, 10.63], [10.19, 9.77, 10.09], [11.35, 0.14, 1.07], [4.82, 10.97, 10.42], [7.72, 0.06, 5.9], [3.48, 10.99, 5.81], [6.05, 7.61, 6.42], [10.44, 7.45, 3.51], [4.3, 3.86, 3.74], [2.73, 0.94, 8.51], [6.51, 6.3, 9.47], [8.4, 2.56, 7.72], [0.67, 10.4, 7.59], [8.81, 1.36, 2.63], [5.41, 7.66, 2.91], [6.34, 3.11, 1.02], [0.68, 7.9, 0.08], [4.52, 4.28, 7.75], [10.53, 10.52, 4.34], [4.06, 7.74, 11.2], [7.56, 9.97, 3.0]]}}, "density": {"method": "The volume that VASP's r²SCAN gave after the learned potential's quench.", "known_error": "Against 31 measured amorphous metals it was 3% high on average, and its root-mean-square error in a change was 9%.", "g_per_cm3": 6.95}, "resistivity": {"method": "Calculated by the Kubo–Greenwood formula, in r²SCAN without spin, by our plane-wave PAW DFT code, at 500 eV on a shifted 3×3×3 mesh. The formula's delta function is broadened to a half-width of 0.1 eV at 1/e of its height. The conductivity is averaged over the axes. The structure is VASP's relaxed one, with no thermal motion, so the temperature enters only by the Fermi function. Spin–orbit coupling, localisation beyond the cell, and a real sample's impurities, voids and surfaces are left out.", "known_error": "It narrowly missed our bar on 93 measured amorphous metals with under 40% of Mn, Fe and Co. It was about 10% low on average, and the root-mean-square error of the logarithm was 26% (32% among films), against 53% for one constant. By a split made afterwards, the 71 that are based on transition metals give 21% against 28%, with 83% of clearly different pairs in the right order, where our bar is 85%. All ten that measure over 300 µΩ cm came out at 0.4 to 0.7 of that. Only one of the 93 held nitrogen, and none was a boride or phosphide of an early transition metal.", "at_300_k_microohm_cm": 202.0, "at_other_broadenings_microohm_cm": {"0.05 eV": 215.0, "0.2 eV": 199.0, "0.4 eV": 192.0}, "notes_on_the_results": {"cautions": ["The ten checked alloys that were calculated at over 200 µΩ cm came out at 0.5 to 1.4 of their measured values, and mostly too low."]}}, "density_of_states": {"method": "Our sums over the same levels, in r²SCAN without spin, by our plane-wave PAW DFT code, each broadened by exp(−x²/s²) with s = 0.15 eV, and counting both spins.", "known_error": "It wasn't checked against measurements. A measured Sommerfeld coefficient is larger than the bare one, by the electrons' coupling to vibrations and spins.", "at_the_fermi_level_per_ev_and_atom": 0.46}, "run_times": ["r²SCAN ground state and Kubo–Greenwood sums in our DFT code (97 atoms): 213 s on 16 vCPUs (AMD EPYC)."]}